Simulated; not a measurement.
{"formula": "WP2", "space_group": "Cmc2_1", "property": "phonon-limited electrical resistivity", "method": {"name": "Harmonic phonons and their coupling to the electrons by linear response in r²SCAN, without spin–orbit coupling, and then the Boltzmann equation, whose result our own script scales to the converged plasma energy", "program": "dft", "known_error": "In our tests it gave 0.35 to 1.6 times the measured resistivities of 37 compounds, and typically 0.85 times."}, "notes": ["The mesh of phonons stands for a supercell 15 Å wide. The electrons' smearing of 0.4 eV, with which the phonons were calculated, can hide a weak charge-density wave. For the sums over the Fermi surface, the phonons and their coupling were interpolated onto a much denser mesh.", "The resistivity that is given without an axis is the inverse of the conductivity's mean over directions, the mean free path is a mean too, and the plasma energy a root mean square.", "Spin–orbit coupling is left out, which may matter with W.", "In our tests on 20 superconductors, λ in r²SCAN was typically 1.5 times the value inferred from experiment.", "The remaining notes are on the crystal's structure and ground state.", "A real form can lie above another if it is made at high pressure or temperature. DFT can also misrank two forms, as r²SCAN puts rutile above anatase, and hcp Co above bcc."], "caution": "Some of these results are doubtful; see the notes after them.", "values": {"resistivity_300K_microohm_cm": 34, "resistivity_by_axis_300K_microohm_cm": {"a": 34, "b": 47, "c": 26}, "resistivity_rise_300K_percent_per_K": 0.42, "resistivity_77K_microohm_cm": 3.0, "resistivity_of_8nm_wire_along_best_of_three_axes_300K_microohm_cm": 60, "current_weighted_mean_free_path_300K_nm": 17, "drude_lifetime_300K_fs": 26, "electronic_thermal_conductivity_by_wiedemann_franz_300K_W_per_m_K": 22, "plasma_energy_eV": 2.4, "plasma_energy_by_axis_eV": {"a": 2.4, "b": 2.0, "c": 2.6}, "root_mean_square_fermi_speed_1e6_m_per_s": 0.43, "states_of_both_spins_at_fermi_level_per_eV_per_atom": 0.17, "electron_phonon_coupling_lambda": 0.19, "transport_electron_phonon_coupling": 0.19, "phonon_energy_below_which_half_of_the_transport_coupling_lies_meV": 31, "phonon_energy_below_which_half_of_the_resistivity_at_77K_lies_meV": 19}, "structure": {"cell": {"a": 3.184, "b": 11.17, "c": 4.99}, "sites": [["W", "4a", 0, 0.0934, 0], ["P", "4a", 0, 0.2994, 0.1986], ["P", "4a", 0, 0.4308, 0.8815]], "relaxed_in": "r²SCAN", "starting_structure": "a measured one from the Crystallography Open Database"}, "ground_state": {"method": "r²SCAN", "program": "dft", "energy_above_hull_meV_per_atom": 15, "magnetic_order": "none"}, "notes_on_the_results": {"notes": ["In μΩ cm, the resistivity is 1207 times the transport coupling, λ_tr, over the square of the plasma energy in eV, times 0.87 for how fully 300 K excites the phonons, and times 0.96 for the rest: the current favours the states that scatter least, and the bands change within kT of the Fermi level. The rise with temperature and the value at 77 K are by Ziman's formula, which at 77 K lay 10 to 80% above the full Boltzmann equation in our tests.", "The wire is a square one along c, the best of three directions at right angles, whose walls scatter every electron diffusely. Wires in other directions may differ: in our two tests on cubic metals, they gave up to 7% more in NiAl, and about twice as much in ReO₃.", "The mean free path isn't scaled to the converged plasma energy, and its convergence with the mesh for the Fermi surface wasn't checked. With an eighth of the points on the mesh for the Fermi surface, the resistivity comes out within 1%, and the wire's differs by under 1%. The full mesh's density of states is within 3% of the converged one. The phonons' own mesh wasn't refined. At q = (0, 0, 0.5), q = (0, 1, 0.5) and q = (0.5, 0.5, 0.5) in the reciprocal axes of the cell that is given, where a distortion would double the primitive cell, the phonons are merely interpolated, so an instability there could be missed.", "The remaining notes are on the crystal's structure and ground state.", "The crystal lies 15 meV per atom above another structure of this formula, one from our own calculations in space group P-6m2."]}, "run_times": {"this_property": ["r²SCAN single point, 2 runs (6 atoms): 3 s (135 k-points) and 13 s (1,080 k-points) on 4 vCPUs (AMD EPYC).", "r²SCAN relaxation (6 atoms, 480 k-points, 4 steps): 9 s on 4 vCPUs (AMD EPYC).", "r²SCAN DFPT electron–phonon coupling with its ground state, Boltzmann resistivity and Eliashberg equations (6 atoms, 288 k-points, 36-point q-mesh, 7,776-point fine k- and q-mesh): 12 min on 60 vCPUs (AMD EPYC).", "Together these used 12 vCPU-hours."]}}